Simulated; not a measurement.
{"formula": "GdRh2Si2", "space_group": "I4/mmm", "property": "relaxed structure and ground state", "method": {"name": "r²SCAN+D4", "program": "dft", "in_general": "The crystal is relaxed with density functional theory in a plane-wave PAW code, using r²SCAN+D4, with spin. That is r²SCAN, a meta-GGA functional, with the D4 correction for dispersion forces. DFT starts from a learned potential's guess (PET-MAD or PET-OMat) where that lies near the starting structure, and from the starting structure too where the guess goes far. A few collinear magnetic orders are tried wherever a moment survives, and the relaxation keeps the starting symmetry unless such an order lowers it. All this is at 0 K, for perfectly ordered crystals, without zero-point energy, spin–orbit coupling or a Hubbard U. D4 adds an attraction between pairs of atoms, whose strength goes by their elements, their numbers of neighbours and their estimated charges, and a term for triples. For many elements the pairs' strength can change abruptly with the number of neighbours, which put steps of up to 40 meV per atom in the energies of their measured crystals as we scaled the cells. Such steps turned up with Be, Na, Mg, K, Ca, Cr, Mn, Fe, Co, Ni, Rb, Sr, Tc, Ru, Pd, In, Sn, Cs, Ba, Eu, Re, Os, Tl and Pb, though seldom with some of them. Smaller ones, of up to about 7 meV per atom, also turned up with some of the other elements, most often Mo and W."}, "structure": {"cell": {"a": 4.036, "c": 9.982}, "sites": [["Gd", "2a", 0, 0, 0], ["Rh", "4d", 0, 0.5, 0.25], ["Si", "4e", 0, 0, 0.3769]], "relaxed_in": "r²SCAN+D4", "starting_structure": "a calculated one from the Materials Project", "before_relaxation": {"space_group": "I4/mmm", "cell": {"a": 4.054, "c": 10.013}, "sites": [["Gd", "2a", 0, 0, 0], ["Rh", "4d", 0, 0.5, 0.25], ["Si", "4e", 0, 0, 0.3769]]}}, "values": {"volume_Å3_per_atom": 16.26, "density_g_per_cm3": 8.56, "formation_energy_eV_per_atom": -1.182, "band_gap_eV": 0.0, "magnetic_order": "antiferromagnetic", "net_spin_moment_μB_per_formula_unit": 0.0, "largest_atomic_spin_moment_μB": 7.14}, "notes_on_the_results": {"notes": ["Relaxed GdRh₂Si₂: space group I4/mmm, 5 atoms in the primitive cell, 16.26 Å³ per atom, 8.56 g/cm³", "Neighbours: Gd has 8 Si at 3.11 Å and 8 Rh at 3.21 Å. Rh has 4 Si at 2.38 Å, 4 Rh at 2.85 Å and 4 Gd at 3.21 Å. Si has 4 Rh at 2.38 Å, 1 Si at 2.46 Å and 4 Gd at 3.11 Å.", "Formation energy: −1.182 eV per atom, from ferromagnetic hcp Gd (space group P6_3/mmc), fcc Rh (space group Fm-3m) and Si (space group Fd-3m).", "Magnetism: antiferromagnetic, with no net moment. Spins are parallel out to 5.71 Å, and opposed in all of the Gd–Gd pairs at 5.75 Å and in none at 8.07 Å. The spins form alternating (001) layers, 5.0 Å apart. The moments within atomic spheres, whose radii are about 0.4 of each atom's shortest bond and so grow with it, are Gd ±7.14 μB.", "This is the lowest state found from four collinear starts. On the structure relaxed from parallel spins, rougher runs with fewer k-points give the states these energies in meV per Gd, by the share of Gd–Gd pairs that are opposed: this order (none at 4.04 Å, none at 5.71 Å and all at 5.75 Å), −39; all at 4.04 Å, none at 5.71 Å and half at 5.75 Å, −22; parallel, 0; half at 4.04 Å, all at 5.71 Å and half at 5.75 Å, +3.1. With each relaxed and with the full k-points, this state lies 34 meV per Gd below parallel spins.", "Band gap (r²SCAN+D4): none, so it is a metal. The density of states at the Fermi level, averaged over about 0.1 eV, is 0.24 per eV per atom."]}, "run_times": {"this_calculation": ["r²SCAN+D4 single point, 7 runs (spin-polarised): from 4 s (5 atoms, 128 k-points) to 10 s (5 atoms, 1,125 k-points) on 4 vCPUs (AMD EPYC), summing to 56 s.", "r²SCAN+D4 single point, 2 runs (10 atoms, spin-polarised): 12 s (288 k-points, light settings) and 14 s (576 k-points) on 16 vCPUs (AMD EPYC).", "r²SCAN+D4 relaxation (5 atoms, 512 k-points, spin-polarised, 5 steps): 11 s on 4 vCPUs (AMD EPYC).", "r²SCAN+D4 relaxation (10 atoms, 576 k-points, spin-polarised, 4 steps): 16 s on 16 vCPUs (AMD EPYC).", "r²SCAN+D4 single point with band energies (10 atoms, 576 k-points, bands at 148 k-points, spin-polarised): 29 s on 16 vCPUs (Intel Xeon).", "Together these used 23 vCPU-minutes."]}}